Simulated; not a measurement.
{"formula": "Be4Si2O7(OH)2", "space_group": "Cmc2_1", "property": "the bulk modulus, at the volume where the RPA's energy is least", "method": {"name": "the RPA on the bulk modulus, starting from the crystal as relaxed in r²SCAN", "program": "VASP 6.6.1; our DFT code", "by_quantity": ["bulk modulus: RPA; Reuss's bound; only a stand-in for this quantity"], "in_general": "Exact exchange plus correlation in the random-phase approximation (RPA), on r²SCAN's orbitals (usually PBEsol's with Na), at five volumes, without vibrations. The ground state's method gives the curve's shape. Against measurements listed by Goldzak et al. (2022) and Levämäki et al. (2014), it missed on average by 2% for seven simple insulators, 4% for ten nonmagnetic transition metals and 7% for five soft metals. r²SCAN missed by 3, 8 and 6%. VASP gives the exchange and correlation energies, or our DFT code for a soft metal, and the other repeats them only in a separate check. Our own scripts choose the cells, combine and extrapolate the runs, and fit the curve.", "caveats": ["The error is judged from the energies' scatter and their changes with the settings, and from the error of the volume, on which a modulus depends steeply. It leaves out the RPA's own error."]}, "notes": ["VASP calculated the energy by the RPA, with exact exchange, on r²SCAN's orbitals, at 7.28, 8.05, 8.89, 9.83 and 10.86 Å³ per atom. The cell's shape changes as it does under a slight pressure in r²SCAN. At each volume, r²SCAN relaxed the atoms.", "The exact exchange has a correction for the frozen outer core of Si, from separate runs with and without those shells in the valence.", "The error is judged from the energies' scatter and their changes with the settings, and from the error of the volume, on which a modulus depends steeply. It leaves out the RPA's own error. The calculations went as far as 20 k-points, with reduced cutoffs on the finest mesh."], "structure": {"cell": {"a": 8.703, "b": 15.224, "c": 4.564}, "sites": [["Be", "8b", 0.1723, 0.0528, 0], ["Be", "8b", 0.1737, 0.2797, 0.4949], ["H", "4a", 0, 0.1336, 0.7932], ["H", "4a", 0, 0.1997, 0.2804], ["Si", "8b", 0.1749, 0.3859, 0.9966], ["O", "4a", 0, 0.089, 0.9438], ["O", "4a", 0, 0.2439, 0.433], ["O", "4a", 0, 0.4159, 0.9345], ["O", "8b", 0.2065, 0.2905, 0.8448], ["O", "8b", 0.2085, 0.0429, 0.3499], ["O", "8b", 0.2098, 0.3757, 0.345]], "relaxed_in": "r²SCAN", "starting_structure": "a measured one from the Crystallography Open Database"}, "values": {"bulk_modulus_by_the_RPA_in_GPa": "80 (Reuss's bound; only a stand-in for this quantity)"}, "notes_on_the_results": {"notes": ["Bulk modulus by the RPA: 80 ± 7 GPa, at zero pressure and without vibrations. That is at 8.91 Å³ per atom, where its energy is least.", "From the same cells r²SCAN gives 79 GPa, at its own 8.89 Å³ per atom. The two methods' own moduli differ by no more than the error, so this doesn't settle which is the larger.", "Both methods' values here are for a cell whose shape is free, which is Reuss's bound. This crystal yields unevenly, so in r²SCAN Hill's mean, which a ground state's stiffness gives, is about 4% higher. That difference comes from the definition, and not from the method.", "At those volumes the RPA's energy lies 96, 23, 0, 23 and 100 meV per atom above the lowest of them, and r²SCAN's figures are 92, 21, 0, 22 and 102.", "r²SCAN's curve is scaled and tilted to fit the RPA's energies, which scatter about it by 0.4 meV per atom. The symmetry is kept, so nothing here tests whether the crystal is stable."], "on_the_method": {"uncertainty_of_the_calculation": {"bulk modulus": "6.4 GPa"}}}, "run_times": {"this_calculation": ["Our DFT code, r²SCAN relaxation in a fixed cell, 8 runs (34 atoms, 120 k-points): from 22 s (6 steps) to 60 s (7 steps) on 16 vCPUs, summing to 4.7 min."]}}